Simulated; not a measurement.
{"material": "amorphous Y₀.₈Ta₀.₂O₁.₇ on 4H-SiC", "family": "amorphous insulators on GaN and silicon carbide", "design": {"channel": "4H-SiC", "host": "Y", "guest": "Ta", "share": 0.2, "nitrogen": 0}, "what": "one cell of amorphous Y₀.₈Ta₀.₂O₁.₇", "formula": "Ta7Y29O61", "method": "Quenched from the melt with the learned potential PET-MAD, which also gave the vibrations, and relaxed with its cell in r²SCAN (our DFT code). The gap with vibrations is from one snapshot, so its difference from the gap at rest is noisy. A gap is at Γ. It passes over one filled level for every 20 anions, and up to as many empty ones that are spread over fewer than ten atoms. The optical permittivity is from r²SCAN in VASP.", "check_against_measurements": {"summary": "Barriers for holes were compared with 18 photoemission values from three groups, mostly of simple oxides on GaN. A change of insulator within one group's values was 0.63 eV off, against 1.03 eV for predicting no change, but among the metal oxides alone it was hardly better than predicting no change. Barriers for electrons failed the same check (1.6 eV off, no better than no change), and oxynitrides, the interface's own dipole and the other properties are unchecked.", "properties": {"barrier for holes": {"bar": "missed, with an error in a change of 0.63 eV, where 0.5 was allowed and predicting no change gives 1.03", "least_change_taken_as_resolved": "0.65 eV"}}, "failed": {"barrier for electrons": "an error in a change of 1.63 eV, against a bar of 0.50 and 1.60 for predicting no change"}}, "known_limit": "Against 12 measured cases on GaN and SiC, ten of this method's conduction edges were within about 0.8 eV, as often high as low. MgO's was about 3 eV too low, and that of an oxide of Al and Ti 1.5 eV too high. So a change in the barrier for electrons between insulators was no better than predicting none.", "caveats": ["By our own rule, a cell is partly crystallised if its cations' strongest Bragg peak is over half a perfect crystal's. Glassy ones have 0.15 to 0.4 of it, and some lie between.", "The hybrid's gaps of these glasses can miss those of real films by about 2 eV either way. Silica's is 9.9 eV against a measured 8.9 (Afanas'ev and Stesmans, 2000), and MgO's barriers on GaN are 2.3 eV for holes and 0.1 for electrons, against a measured 1.2 and 2.8 (Supardan and colleagues, 2019)."], "quench_ps": 14.1, "partly_crystallised": true, "density_g_cm3": 5.835, "optical_permittivity_zz": 3.972, "gap_ev": {"r2scan": 4.262, "hse06": 5.299, "dielectric_dependent_pbe0": 6.068, "dielectric_dependent_pbe0_with_vibrations": 5.721}, "cations": {"Ta": {"anions_around": 6.286, "median_bond_angstrom": 2.002}, "Y": {"anions_around": 6.517, "median_bond_angstrom": 2.301}}, "largest_force_left_ev_angstrom": 0.023, "structure_from_learned_potential": {"lattice_angstrom": [[11.196, 0.0, 0.0], [0.0, 11.196, 0.0], [0.0, 0.0, 11.196]], "sites_fractional": [["O", 0.6454, 0.7014, 0.4199], ["O", 0.9285, 0.8044, 0.1219], ["O", 0.7158, 0.9522, 0.1334], ["O", 0.2598, 0.2774, 0.1827], ["Ta", 0.0257, 0.444, 0.4443], ["Y", 0.3187, 0.6184, 0.8214], ["O", 0.2326, 0.2283, 0.6496], ["Y", 0.7316, 0.6143, 0.7667], ["Y", 0.2751, 0.7063, 0.3223], ["O", 0.0011, 0.0151, 0.9778], ["O", 0.0657, 0.5405, 0.6029], ["Y", 0.5583, 0.1073, 0.5379], ["O", 0.6337, 0.9561, 0.4213], ["O", 0.05, 0.2259, 0.085], ["O", 0.6939, 0.2053, 0.4257], ["Ta", 0.0102, 0.61, 0.7535], ["Y", 0.4972, 0.6169, 0.5424], ["O", 0.9592, 0.3245, 0.558], ["Y", 0.049, 0.9139, 0.2778], ["Y", 0.7597, 0.3587, 0.5349], ["O", 0.412, 0.9929, 0.6461], ["O", 0.1813, 0.8028, 0.1764], ["Y", 0.0495, 0.1953, 0.678], ["O", 0.4526, 0.9852, 0.9092], ["Y", 0.0544, 0.8868, 0.822], ["Y", 0.3421, 0.8596, 0.0435], ["Y", 0.7603, 0.0584, 0.3114], ["O", 0.244, 0.2694, 0.942], ["Ta", 0.7908, 0.4815, 0.0107], ["O", 0.6564, 0.4723, 0.9013], ["O", 0.4107, 0.4678, 0.9347], ["O", 0.4711, 0.2132, 0.1351], ["O", 0.442, 0.4383, 0.162], ["Ta", 0.7793, 0.8135, 0.0489], ["Y", 0.549, 0.8261, 0.289], ["Y", 0.5724, 0.0786, 0.0386], ["Y", 0.2645, 0.451, 0.2619], ["O", 0.8859, 0.5516, 0.4484], ["Y", 0.5888, 0.314, 0.2723], ["O", 0.8765, 0.7007, 0.6555], ["O", 0.9381, 0.5444, 0.0656], ["Y", 0.2818, 0.8631, 0.5734], ["Y", 0.061, 0.3977, 0.9745], ["Y", 0.5116, 0.8562, 0.7719], ["Y", 0.0126, 0.7147, 0.5], ["O", 0.9309, 0.0232, 0.7197], ["O", 0.6932, 0.4726, 0.1479], ["O", 0.8956, 0.8515, 0.4112], ["O", 0.6633, 0.9696, 0.6753], ["O", 0.1737, 0.06, 0.3325], ["O", 0.6531, 0.4764, 0.6496], ["O", 0.4793, 0.2424, 0.6552], ["O", 0.1558, 0.8231, 0.4257], ["O", 0.8962, 0.503, 0.8163], ["O", 0.7392, 0.661, 0.9676], ["Y", 0.8652, 0.1493, 0.059], ["Ta", 0.1328, 0.1216, 0.9679], ["O", 0.406, 0.7906, 0.4354], ["O", 0.2102, 0.7784, 0.9216], ["Y", 0.3448, 0.1082, 0.2534], ["O", 0.1832, 0.512, 0.0957], ["O", 0.4614, 0.9683, 0.1795], ["O", 0.1724, 0.3458, 0.4142], ["O", 0.7049, 0.185, 0.1735], ["O", 0.3985, 0.4875, 0.6755], ["O", 0.4183, 0.7141, 0.1783], ["O", 0.4404, 0.2128, 0.4003], ["O", 0.9516, 0.3658, 0.3161], ["O", 0.7636, 0.8927, 0.8974], ["O", 0.6195, 0.7305, 0.6654], ["O", 0.4623, 0.7233, 0.9219], ["O", 0.3786, 0.7377, 0.6785], ["O", 0.033, 0.2372, 0.8563], ["O", 0.9754, 0.7238, 0.8812], ["O", 0.6747, 0.7241, 0.1697], ["O", 0.1152, 0.5776, 0.3631], ["Y", 0.3413, 0.3437, 0.5389], ["Y", 0.7381, 0.8252, 0.5375], ["O", 0.9381, 0.079, 0.2442], ["O", 0.4762, 0.2406, 0.9148], ["O", 0.2436, 0.0447, 0.0682], ["Y", 0.3599, 0.1336, 0.7782], ["O", 0.7462, 0.1956, 0.6751], ["Y", 0.5316, 0.385, 0.78], ["Y", 0.0851, 0.6826, 0.0495], ["Y", 0.0772, 0.2174, 0.2771], ["Ta", 0.7725, 0.0604, 0.7669], ["O", 0.6527, 0.4491, 0.3943], ["O", 0.1362, 0.5407, 0.8471], ["O", 0.7286, 0.1251, 0.9153], ["O", 0.858, 0.3329, 0.9961], ["Ta", 0.3798, 0.3252, 0.0353], ["O", 0.3679, 0.5253, 0.4161], ["O", 0.1808, 0.0451, 0.8146], ["Y", 0.53, 0.5975, 0.06], ["Y", 0.7537, 0.5852, 0.3086], ["O", 0.1115, 0.7713, 0.672]]}, "structure_after_r2scan": {"lattice_angstrom": [[11.27, 0.691, 0.223], [0.691, 11.14, 0.115], [0.223, 0.115, 10.974]], "sites_fractional": [["O", 0.6323, 0.6902, 0.3966], ["O", 0.9545, 0.8122, 0.1346], ["O", 0.7182, 0.9288, 0.1201], ["O", 0.2459, 0.2702, 0.2052], ["Ta", 0.0045, 0.4575, 0.4726], ["Y", 0.3009, 0.6454, 0.7869], ["O", 0.2278, 0.237, 0.6629], ["Y", 0.7391, 0.5836, 0.7475], ["Y", 0.3241, 0.7175, 0.3253], ["O", 0.003, 0.0236, 0.9974], ["O", 0.0607, 0.5359, 0.6165], ["Y", 0.5695, 0.1005, 0.5367], ["O", 0.6446, 0.944, 0.4052], ["O", 0.0386, 0.2365, 0.1001], ["O", 0.6918, 0.1888, 0.4012], ["Ta", 0.0083, 0.6268, 0.7694], ["Y", 0.5277, 0.5728, 0.5308], ["O", 0.9445, 0.3344, 0.5881], ["Y", 0.0686, 0.9127, 0.2751], ["Y", 0.7622, 0.3185, 0.5192], ["O", 0.4199, 0.0068, 0.6333], ["O", 0.2046, 0.7705, 0.1821], ["Y", 0.0512, 0.1954, 0.6934], ["O", 0.4563, 0.9789, 0.8959], ["Y", 0.0521, 0.8964, 0.8422], ["Y", 0.3518, 0.8593, 0.0324], ["Y", 0.7749, 0.0358, 0.2943], ["O", 0.2332, 0.2556, 0.9518], ["Ta", 0.7797, 0.5268, 0.0244], ["O", 0.6485, 0.4928, 0.9048], ["O", 0.3922, 0.4629, 0.933], ["O", 0.4586, 0.2119, 0.1409], ["O", 0.4194, 0.4369, 0.169], ["Ta", 0.8221, 0.8019, 0.0361], ["Y", 0.5805, 0.8306, 0.2513], ["Y", 0.5712, 0.0809, 0.0249], ["Y", 0.2433, 0.4515, 0.2849], ["O", 0.8689, 0.5916, 0.471], ["Y", 0.5761, 0.3083, 0.2673], ["O", 0.877, 0.7131, 0.6725], ["O", 0.9337, 0.5556, 0.0825], ["Y", 0.2872, 0.9256, 0.5285], ["Y", 0.0468, 0.4013, 0.973], ["Y", 0.502, 0.8462, 0.7442], ["Y", 0.0283, 0.7243, 0.5068], ["O", 0.9452, 0.03, 0.7107], ["O", 0.668, 0.4821, 0.1491], ["O", 0.9071, 0.8613, 0.4094], ["O", 0.6759, 0.9424, 0.6738], ["O", 0.1808, 0.0629, 0.3776], ["O", 0.6598, 0.4467, 0.6478], ["O", 0.4759, 0.243, 0.6618], ["O", 0.1704, 0.8149, 0.4306], ["O", 0.9081, 0.512, 0.8373], ["O", 0.7457, 0.686, 0.9316], ["Y", 0.8559, 0.1789, 0.0312], ["Ta", 0.1307, 0.1196, 0.9906], ["O", 0.3998, 0.8815, 0.3731], ["O", 0.2045, 0.7848, 0.9304], ["Y", 0.3523, 0.0952, 0.2685], ["O", 0.1938, 0.4742, 0.0915], ["O", 0.4691, 0.9701, 0.1487], ["O", 0.151, 0.3486, 0.4313], ["O", 0.6988, 0.1737, 0.1527], ["O", 0.4044, 0.4906, 0.6729], ["O", 0.4523, 0.7215, 0.1634], ["O", 0.4365, 0.218, 0.4056], ["O", 0.911, 0.3791, 0.3555], ["O", 0.8155, 0.9146, 0.8902], ["O", 0.6184, 0.704, 0.6443], ["O", 0.4438, 0.7159, 0.8947], ["O", 0.365, 0.7658, 0.6399], ["O", 0.0126, 0.2352, 0.8742], ["O", 0.9714, 0.7343, 0.9131], ["O", 0.7404, 0.6952, 0.1556], ["O", 0.0878, 0.5744, 0.3674], ["Y", 0.336, 0.3456, 0.5528], ["Y", 0.7407, 0.7959, 0.5169], ["O", 0.9499, 0.0835, 0.259], ["O", 0.4622, 0.2383, 0.9191], ["O", 0.2239, 0.0283, 0.1079], ["Y", 0.3591, 0.1374, 0.7868], ["O", 0.7293, 0.1652, 0.6431], ["Y", 0.5329, 0.3751, 0.7896], ["Y", 0.1045, 0.6688, 0.0593], ["Y", 0.0677, 0.2203, 0.2961], ["Ta", 0.7789, 0.0368, 0.7566], ["O", 0.639, 0.4392, 0.4014], ["O", 0.1402, 0.5494, 0.8609], ["O", 0.7227, 0.1401, 0.8879], ["O", 0.8467, 0.3669, 0.0095], ["Ta", 0.3511, 0.3309, 0.0474], ["O", 0.3632, 0.532, 0.4157], ["O", 0.1838, 0.0447, 0.8314], ["Y", 0.5003, 0.5709, 0.0398], ["Y", 0.7636, 0.5544, 0.3099], ["O", 0.1075, 0.7525, 0.699]]}, "run_times": ["r²SCAN and HSE06 on the channel's crystal in our DFT code (8 atoms): 8 s on 16 vCPUs (Intel Xeon).", "melt, quench and vibrations of the glass with PET-MAD, 6 runs (97 atoms): 1,615 to 3,636 s each on 4 vCPUs (AMD EPYC).", "r²SCAN relaxation of the glass in our DFT code, 6 runs (97 atoms): 122 to 611 s each on 16 vCPUs (AMD EPYC, Intel Xeon).", "levels of the glass in our DFT code, once with HSE06 and twice with dielectric-dependent PBE0, 6 runs (97 atoms): 213 to 469 s each on 16 vCPUs (AMD EPYC, Intel Xeon).", "melt and quench of the insulator on the channel with PET-MAD, 10 runs (272 atoms): 866 to 3,555 s each on 16 vCPUs (AMD EPYC).", "r²SCAN relaxation of the stack in our DFT code, 10 runs (368 atoms): 270 to 540 s each on 16 vCPUs (Intel Xeon)."]}